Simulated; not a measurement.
{"material": "amorphous SiO₂/largely crystalline HfO₂ with an oxide layer of 75% Ba and 25% V", "family": "dipole layers between amorphous silica and largely crystalline hafnia", "design": {"dopant": "V", "codopant": "Ba", "share": 75}, "added_cations_1e14_per_cm2": {"Ba": 5.44, "V": 1.81}, "method": "Learned potentials made this structure. NEP89 quenched the two films, and PET-MAD relaxed them, and then, with every mass set to 25 u, melted the middle of the stack at 5000 K, held it at 3200 K for 4.5 ps, cooled it to 1400 K in 9 ps and then to 100 K, and relaxed it. r²SCAN at 500 eV (PAW, Γ point, dipole correction) then relaxed it for up to 12 steps, towards 0.12 eV/Å. Atoms tagged 0 stayed where the potentials put them, and those tagged 2 moved as one body. The undoped stacks' and crystalline oxides' values were calculated beforehand in the DFT code, with the same PAW files. A threshold shift is the vacuum step of a blank, which is the same stack with a layer of HfO₂, less this stack's.", "check_against_measurements": "This method missed its check: for six elements, differences between mean shifts were 0.32 V off, where 0.25 was allowed and predicting no change gives 0.44. That supports a large change's direction, and not its size. The other quantities are unchecked. No measured shift was compared for Ba. No measured shift was compared for V.", "limits": "There is no silicon channel, gate metal or fixed charge, and the layer was put at the interface by hand. The potentials have no explicit long-range electrostatics. PET-MAD's energies favour large dipoles more than r²SCAN's do, so it probably exaggerates differences between layers. The slab's free faces can set its gap. The melt's height is fixed by an assumed volume for each oxide, which the added thickness mostly repeats.", "note": "This is one small glass. Its step scatters from glass to glass by 0.6 to 1.2 V, depending on the layer, so only the mean of many is a prediction. A state's shares are as the DFT code divides it among the atoms, and another division would give other shares.", "zero_of_the_shifts": "The blank only adds HfO₂ to HfO₂, which should shift nothing, yet its vacuum step lies 0.26 ± 0.05 V from that of the stack with no layer, for an unknown cause. So the zero of these shifts is unsure by about that much, and those from the blank were mostly more negative than the measured ones.", "threshold_shift_of_all_cells_V": {"mean": -1.229, "standard_error": 0.091, "cells": 128, "mean_from_the_stack_with_no_layer": -0.965}, "r2SCAN": {"vacuum_step_hafnia_less_silica_eV": -0.967, "slab_gap_eV": 2.323, "highest_filled_state_shares": {"Si": 0.02, "O": 0.95, "Hf": 0.01, "Ba": 0.02, "V": 0.0}, "lowest_empty_state_shares": {"Si": 0.01, "O": 0.29, "Hf": 0.01, "Ba": 0.01, "V": 0.68}, "threshold_shift_V": -1.338, "largest_force_left_eV_per_angstrom": 0.077, "dopants": {"Ba": {"effective_coordination_number": 5.48, "oxygen_bond_angstrom": 2.698, "share_of_its_oxygens_on_Si": 0.54, "share_of_its_oxygens_on_Hf": 0.5}, "V": {"effective_coordination_number": 3.92, "oxygen_bond_angstrom": 1.705, "share_of_its_oxygens_on_Si": 0.25, "share_of_its_oxygens_on_Hf": 0.5}}, "Si_O_Si_bridges": 42, "oxygens_on_one_Si": 13, "O_O_bonds": 0}, "structure_from_the_learned_potentials": {"cell_angstrom": [10.5, 10.5, 30.0], "elements": "Si O Si Si Si O O Si O O Si O O O O O Si O Si O O O O Si O Si Si O O O O Si O O O Si Si Si O O O Si Si Si Si O Si O O O O O O Si O O Si O O O O O O O O O Si O O Si O O Hf Hf O O O O Hf O Hf O O O O O O O Hf O O O O Hf Hf O O O Hf Hf O O Hf Hf O O O Hf O O O O O O O Hf Hf O Hf O O O O O O O O Hf O Hf O Hf Hf O O Hf O Hf O Hf O Hf Hf O O O Ba O Ba O O O Ba O O V O V Ba O Ba Ba O", "tags": "0001010000011000011101010110001101000011101101101010110000110100111010112122212111221112112122221221222122112211222122111122111212112112212211111111111111111111111", "positions_angstrom": [[4.517, 4.554, 6.275], [3.075, 4.313, 6.969], [4.161, 9.939, 6.293], [7.914, 7.377, 13.107], [8.043, 7.101, 6.358], [3.397, 8.841, 10.537], [4.951, 3.144, 5.619], [3.866, 0.668, 8.773], [1.1, 3.578, 8.635], [8.564, 9.489, 8.724], [5.426, 1.963, 6.636], [9.414, 3.904, 13.241], [4.596, 2.164, 13.664], [9.339, 2.092, 8.364], [1.422, 2.11, 6.528], [8.844, 5.83, 5.762], [1.598, 0.598, 7.109], [7.56, 8.969, 13.238], [3.836, 10.12, 11.524], [7.957, 10.354, 11.079], [9.036, 8.365, 6.42], [4.183, 6.595, 11.78], [6.899, 2.22, 7.201], [8.611, 6.281, 17.271], [2.257, 0.732, 8.587], [5.698, 6.009, 11.338], [9.179, 9.737, 10.196], [7.51, 6.721, 7.856], [4.508, 1.939, 7.99], [8.569, 0.456, 6.467], [3.434, 8.98, 12.887], [0.118, 8.057, 12.052], [5.689, 4.797, 7.382], [7.637, 7.593, 17.353], [2.621, 10.382, 6.073], [6.006, 6.187, 8.155], [9.541, 4.578, 6.477], [8.461, 1.982, 6.982], [5.417, 10.185, 12.13], [5.699, 6.064, 9.713], [9.747, 8.296, 10.702], [9.264, 9.726, 7.257], [4.118, 4.984, 16.873], [3.116, 7.805, 11.788], [1.624, 3.633, 7.082], [2.416, 0.579, 11.862], [0.783, 0.41, 11.774], [5.227, 0.574, 5.821], [7.504, 6.654, 14.433], [0.638, 4.596, 6.218], [1.366, 3.966, 12.226], [5.017, 7.252, 7.434], [9.576, 7.204, 12.957], [7.012, 10.226, 12.383], [9.304, 4.631, 8.111], [4.519, 5.859, 5.284], [5.155, 7.275, 5.807], [0.322, 10.137, 7.301], [8.678, 5.714, 18.83], [7.156, 0.98, 13.442], [6.736, 7.377, 5.423], [6.825, 5.219, 20.372], [4.384, 8.617, 5.386], [4.37, 9.854, 7.932], [1.552, 7.282, 11.868], [9.809, 3.463, 10.579], [10.393, 3.314, 12.134], [8.979, 3.137, 5.96], [3.245, 0.832, 17.246], [10.008, 3.449, 8.996], [4.272, 0.761, 10.311], [0.013, 0.187, 10.345], [3.647, 2.883, 23.195], [5.263, 6.416, 20.564], [8.89, 1.472, 22.71], [3.649, 1.511, 24.67], [1.9, 4.001, 22.893], [3.64, 7.946, 21.019], [0.148, 2.887, 23.191], [6.887, 10.241, 17.477], [5.589, 1.451, 20.559], [7.791, 4.923, 16.762], [5.396, 1.473, 22.709], [3.645, 6.771, 24.641], [8.476, 2.745, 18.807], [3.322, 8.57, 17.207], [7.335, 0.215, 20.245], [1.902, 9.258, 22.881], [7.065, 4.25, 18.621], [0.531, 9.244, 17.352], [7.148, 4.332, 24.714], [7.118, 7.826, 20.985], [3.644, 4.329, 24.716], [0.151, 8.141, 23.162], [5.396, 5.479, 24.279], [8.896, 3.998, 22.899], [5.364, 7.818, 19.024], [3.654, 9.567, 24.7], [8.901, 0.217, 24.287], [0.342, 9.22, 19.322], [5.396, 3.999, 22.904], [0.15, 4.331, 24.708], [7.15, 8.138, 23.166], [5.348, 0.964, 17.397], [0.147, 6.771, 24.633], [5.393, 6.726, 22.687], [3.578, 5.356, 20.55], [9.032, 6.661, 20.58], [5.405, 9.256, 22.884], [1.9, 6.731, 22.683], [2.657, 5.681, 17.125], [7.086, 2.675, 21.121], [7.145, 1.513, 24.671], [0.152, 9.569, 24.7], [0.15, 1.512, 24.661], [8.824, 1.721, 20.484], [3.652, 8.139, 23.163], [7.145, 6.771, 24.642], [7.119, 8.924, 19.076], [1.803, 7.625, 19.094], [5.784, 2.403, 18.721], [4.764, 5.412, 15.482], [8.892, 6.728, 22.684], [7.154, 9.568, 24.705], [0.104, 1.684, 12.454], [5.209, 5.074, 18.101], [2.124, 10.231, 19.928], [1.899, 5.479, 24.272], [10.133, 6.457, 16.726], [7.145, 2.885, 23.197], [0.142, 2.54, 21.119], [3.579, 8.896, 19.141], [8.897, 5.479, 24.274], [3.696, 3.352, 16.723], [9.022, 8.35, 19.335], [5.403, 0.217, 24.288], [1.904, 1.475, 22.708], [1.874, 6.349, 20.679], [8.9, 9.256, 22.882], [1.903, 0.217, 24.286], [4.874, 10.49, 19.247], [1.838, 1.626, 20.515], [1.537, 7.395, 16.915], [0.201, 7.984, 21.092], [1.764, 2.621, 18.746], [6.992, 6.885, 11.834], [5.594, 7.794, 15.775], [5.705, 4.534, 11.896], [0.832, 5.262, 14.444], [6.302, 2.103, 15.856], [3.688, 2.251, 20.98], [1.16, 2.152, 16.067], [2.218, 10.067, 14.969], [4.954, 10.493, 15.31], [0.151, 5.449, 20.63], [5.702, 1.262, 14.461], [10.124, 0.566, 19.446], [2.394, 2.315, 17.197], [3.572, 3.286, 11.324], [1.71, 7.628, 15.024], [9.253, 1.16, 16.961], [6.967, 4.254, 14.209], [0.445, 9.553, 12.665]]}, "structure_after_r2SCAN": {"cell_angstrom": [10.5, 10.5, 30.0], "elements": "Si O Si Si Si O O Si O O Si O O O O O Si O Si O O O O Si O Si Si O O O O Si O O O Si Si Si O O O Si Si Si Si O Si O O O O O O Si O O Si O O O O O O O O O Si O O Si O O Hf Hf O O O O Hf O Hf O O O O O O O Hf O O O O Hf Hf O O O Hf Hf O O Hf Hf O O O Hf O O O O O O O Hf Hf O Hf O O O O O O O O Hf O Hf O Hf Hf O O Hf O Hf O Hf O Hf Hf O O O Ba O Ba O O O Ba O O V O V Ba O Ba Ba O", "tags": "0001010000011000011101010110001101000011101101101010110000110100111010112122212111221112112122221221222122112211222122111122111212112112212211111111111111111111111", "positions_angstrom": [[4.517, 4.554, 6.275], [3.075, 4.313, 6.969], [4.161, 9.939, 6.293], [7.795, 7.28, 13.166], [8.043, 7.101, 6.358], [3.287, 8.778, 10.512], [4.951, 3.144, 5.619], [3.866, 0.668, 8.773], [1.1, 3.578, 8.635], [8.564, 9.489, 8.724], [5.426, 1.963, 6.636], [9.218, 3.801, 13.204], [4.44, 2.013, 13.774], [9.339, 2.092, 8.364], [1.422, 2.11, 6.528], [8.844, 5.83, 5.762], [1.598, 0.598, 7.109], [7.468, 8.877, 13.285], [3.753, 10.038, 11.512], [7.889, 10.272, 11.127], [9.036, 8.365, 6.42], [4.076, 6.523, 11.729], [6.899, 2.22, 7.201], [8.385, 6.02, 17.364], [2.257, 0.732, 8.587], [5.605, 5.942, 11.33], [9.114, 9.682, 10.223], [7.51, 6.721, 7.856], [4.508, 1.939, 7.99], [8.569, 0.456, 6.467], [3.332, 8.89, 12.865], [0.005, 7.979, 12.075], [5.689, 4.797, 7.382], [7.391, 7.31, 17.479], [2.621, 10.382, 6.073], [6.006, 6.187, 8.155], [9.541, 4.578, 6.477], [8.461, 1.982, 6.982], [5.338, 10.046, 12.095], [5.69, 6.052, 9.709], [9.655, 8.227, 10.714], [9.264, 9.726, 7.257], [3.875, 4.79, 16.886], [3.007, 7.733, 11.755], [1.624, 3.633, 7.082], [2.334, 0.497, 11.866], [0.701, 0.339, 11.795], [5.227, 0.574, 5.821], [7.384, 6.538, 14.485], [0.638, 4.596, 6.218], [1.226, 3.924, 12.334], [5.017, 7.252, 7.434], [9.458, 7.13, 12.98], [6.916, 10.126, 12.418], [9.304, 4.631, 8.111], [4.519, 5.859, 5.284], [5.155, 7.275, 5.807], [0.322, 10.137, 7.301], [8.461, 5.403, 18.898], [6.996, 0.865, 13.502], [6.736, 7.377, 5.423], [6.569, 4.955, 20.405], [4.384, 8.617, 5.386], [4.37, 9.854, 7.932], [1.44, 7.22, 11.853], [9.79, 3.432, 10.573], [10.275, 3.245, 12.152], [8.979, 3.137, 5.96], [3.043, 0.644, 17.244], [10.008, 3.449, 8.996], [4.213, 0.711, 10.328], [-0.048, 0.119, 10.361], [3.343, 2.542, 23.299], [4.992, 6.137, 20.658], [8.586, 1.131, 22.814], [3.345, 1.17, 24.774], [1.596, 3.66, 22.997], [3.344, 7.652, 21.118], [-0.156, 2.546, 23.294], [6.613, 9.949, 17.613], [5.279, 1.2, 20.65], [7.574, 4.679, 16.805], [5.092, 1.132, 22.813], [3.341, 6.43, 24.744], [8.185, 2.438, 18.873], [3.054, 8.422, 17.294], [7.001, -0.068, 20.362], [1.598, 8.917, 22.985], [6.806, 3.978, 18.654], [0.228, 9.032, 17.487], [6.844, 3.99, 24.818], [6.807, 7.52, 21.097], [3.34, 3.988, 24.819], [-0.153, 7.8, 23.265], [5.092, 5.138, 24.383], [8.592, 3.657, 23.002], [5.078, 7.572, 19.126], [3.349, 9.226, 24.803], [8.596, -0.124, 24.391], [0.052, 8.921, 19.458], [5.091, 3.658, 23.007], [-0.154, 3.99, 24.812], [6.846, 7.797, 23.27], [5.121, 0.714, 17.485], [-0.157, 6.43, 24.737], [5.089, 6.385, 22.791], [3.302, 5.089, 20.602], [8.752, 6.315, 20.68], [5.101, 8.915, 22.988], [1.596, 6.39, 22.787], [2.458, 5.568, 17.125], [6.783, 2.392, 21.217], [6.841, 1.172, 24.775], [-0.152, 9.228, 24.803], [-0.155, 1.171, 24.764], [8.513, 1.444, 20.574], [3.348, 7.798, 23.267], [6.841, 6.43, 24.746], [6.851, 8.636, 19.222], [1.533, 7.367, 19.17], [5.513, 2.16, 18.805], [4.565, 5.204, 15.504], [8.588, 6.386, 22.788], [6.85, 9.227, 24.809], [0.017, 1.618, 12.461], [4.972, 4.832, 18.107], [1.822, 9.957, 20.048], [1.595, 5.138, 24.376], [9.902, 6.248, 16.82], [6.841, 2.544, 23.3], [-0.166, 2.228, 21.212], [3.3, 8.644, 19.252], [8.593, 5.138, 24.378], [3.344, 3.201, 16.746], [8.738, 8.035, 19.48], [5.098, -0.124, 24.392], [1.599, 1.134, 22.812], [1.597, 6.075, 20.769], [8.596, 8.915, 22.986], [1.599, -0.124, 24.389], [4.534, 10.276, 19.324], [1.542, 1.347, 20.62], [1.289, 7.25, 16.978], [-0.069, 7.66, 21.196], [1.494, 2.3, 18.818], [6.873, 6.813, 11.888], [5.416, 7.577, 15.918], [5.595, 4.462, 11.882], [0.526, 5.147, 14.522], [6.111, 1.905, 15.984], [3.378, 1.978, 21.094], [0.899, 1.855, 16.13], [2.086, 9.908, 14.993], [4.809, 10.283, 15.348], [-0.115, 5.148, 20.734], [5.55, 1.091, 14.557], [9.774, 0.234, 19.568], [2.128, 2.083, 17.251], [3.443, 3.204, 11.481], [1.408, 7.523, 15.084], [9.062, 0.786, 17.064], [6.766, 4.109, 14.251], [0.335, 9.482, 12.682]]}, "run_times": ["melt and quench of 2 cells with the learned potential PET-MAD, 64 runs (163 atoms): 2,195 to 5,053 s each on 4 vCPUs (AMD EPYC, Intel Xeon).", "r²SCAN relaxation, 128 runs (163 atoms): 127 to 901 s each on 16 vCPUs (AMD EPYC, Intel Xeon).", "HSE06 single point, 4 runs (163 atoms): 440 to 866 s each on 16 vCPUs (AMD EPYC, Intel Xeon)."]}